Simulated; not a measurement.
{"formula": "Li3Cd2IrO6", "space_group": "C2/m", "property": "plasma frequency and Fermi velocity", "method": {"name": "r²SCAN", "program": "The DFT code and BoltzTraP2 26.3.1", "known_error": "In our tests on 28 metals, its plasma frequencies missed the measured ones by 13% in the median and were mostly too high, most of all in the magnets Fe and FeSn, at 1.7 and 2.6 times the measured."}, "notes": ["BoltzTraP2 interpolated the bands from 13481 irreducible k-points. The sums over the Fermi surface are at 300 K, without spin–orbit coupling. The plasma frequency is Drude's, unscreened. All electrons are taken to have one mean free path λ, which isn't calculated. Correlations that make electrons heavier are left out.", "These are the figures of the magnetic order that is given, and can change much with that order.", "The remaining notes are on the crystal's structure and ground state.", "The ground state's two gaps alone don't show whether spin–orbit coupling has inverted the bands.", "Without a U, r²SCAN can turn an insulating oxide or halide with moments into a metal.", "The magnetic orders were compared without spin–orbit coupling, which is strong on Ir, and can change which is lowest.", "r²SCAN can give a metal moments that are too large, or that the real one lacks, and can choose the wrong order."], "caution": "Some of these results are doubtful; see the notes after them.", "structure": {"cell": {"a": 5.484, "b": 9.925, "c": 5.131, "beta": 109.01}, "sites": [["Li", "2a", 0, 0, 0], ["Li", "4g", 0, 0.3698, 0], ["Cd", "4h", 0, 0.1715, 0.5], ["Ir", "2d", 0, 0.5, 0.5], ["O", "4i", 0.2727, 0, 0.7319], ["O", "8j", 0.215, 0.3594, 0.7406]], "relaxed_in": "r²SCAN", "starting_structure": "a calculated one, made by putting other elements into a structure from the Materials Project or the Crystallography Open Database and relaxing it with the learned potential PET-OMat"}, "values": {"plasma_frequency_eV": 1.01, "rms_fermi_velocity_1e5_m_per_s": 1.87, "resistivity_times_mean_free_path_1e-16_ohm_m2": 94.5, "lowest_plasma_frequency_eV": 0.05, "highest_plasma_frequency_eV": 1.43, "resistivity_times_mean_free_path_along_best_axis_1e-16_ohm_m2": 48.4, "resistivity_times_mean_free_path_along_worst_axis_1e-16_ohm_m2": null}, "ground_state": {"method": "r²SCAN", "program": "dft", "energy_above_hull_meV_per_atom": 70, "magnetic_order": "antiferromagnetic", "kind_of_order_is_decided_in_this_method": false}, "notes_on_the_results": {"notes": ["The plasma frequency is 1.43 eV along a, 1.02 along b and 0.05 normal to the ab plane, with a root mean square of 1.01. On their own k-mesh, these sums have 0.12 states per eV and atom at the Fermi level.", "The resistivity times λ is 48.4 × 10⁻¹⁶ Ω m² along a, 90.6 along b and 33000 normal to the ab plane, with a harmonic mean of 94.5. A product of over 999 isn't given as a value, since it is only rough, and the k-mesh's noise can make it far too low.", "These figures aren't quite converged: between the two densest k-meshes that were used, the lowest, the middle and the highest plasma frequency differ by 0.01, 0.03 and 0.05 eV, and their root mean square by 3%.", "A plasma frequency under 0.2 eV may be mostly the k-mesh's noise.", "In this method it has few carriers, whose number rests on a slight overlap of the bands, so these figures are only rough.", "The remaining notes are on the crystal's structure and ground state.", "The magnetic order is undecided, since the lowest states are too close to rank with confidence.", "By the formula's charges, its Ir has four 5d electrons, and in an octahedron spin–orbit coupling usually leaves such an ion with no moment (J = 0). So the real crystal may well have no moments on Ir, and no order of them. In our tests K₂OsBr₆ and Ba₂YIrO₆ kept their moments even with the coupling, though both are really non-magnetic (Warzanowski et al., doi:10.1103/PhysRevB.108.125120, 2023; and Hammerath et al., arXiv:1707.06027, 2017)."]}, "run_times": {"this_property": ["r²SCAN single point with band energies, 39 runs (24 atoms, 384 k-points, spin-polarised): from 52 s to 2.8 min (both of those: bands at 674 k-points) on 16 vCPUs, summing to 61 min.", "BoltzTraP2, band interpolation and Boltzmann transport, 4 runs (24 atoms, 6 bands): from 3 s (256 irreducible k-points) to 16 s (1,738 irreducible k-points) on 4 vCPUs (AMD EPYC), summing to 28 s.", "BoltzTraP2, band interpolation and Boltzmann transport, 2 runs (24 atoms, 6 bands): 56 s (4,731 irreducible k-points) and 11 min (13,481 irreducible k-points) on 32 vCPUs.", "Together these used 22 vCPU-hours."]}}